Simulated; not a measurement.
{"formula": "Sr4Se3S", "space_group": "P2/c", "property": "electric field gradients and quadrupole couplings", "method": {"name": "r²SCAN+rVV10", "program": "dft", "known_error": "In our tests on 74 crystals, 83 quadrupole couplings of various elements lay typically 10% from the measured ones, and within 25% four times in five, though small ones can be far off."}, "notes": ["The gradients are for atoms at rest. Vzz is the tensor's principal value of largest size. A coupling is the size of eQVzz/h, for the isotope's tabulated quadrupole moment Q (Stone, IAEA, INDC(NDS)-0833, 2021). A site's number counts its element's sites in the structure's order.", "The remaining notes are on the crystal's structure and ground state.", "The gap in r²SCAN+rVV10 is typically 20 to 30% too narrow, by our tests."], "caution": "Some of these results are doubtful; see the notes after them.", "values": {"sites": {"Sr1": {"Vzz_1e21_V_per_m2": 0.65, "asymmetry": 0.46, "isotope": "87Sr", "quadrupole_coupling_size_MHz": 4.82, "highest_NQR_line_MHz": 0.79}, "Sr2": {"Vzz_1e21_V_per_m2": -0.62, "asymmetry": 0.44, "isotope": "87Sr", "quadrupole_coupling_size_MHz": 4.56, "highest_NQR_line_MHz": 0.748}, "Se1": {"Vzz_1e21_V_per_m2": -1.01, "asymmetry": 0.2}, "Se2": {"Vzz_1e21_V_per_m2": 1.08, "asymmetry": 0.82}, "Se3": {"Vzz_1e21_V_per_m2": -0.81, "asymmetry": 0.26}, "S": {"Vzz_1e21_V_per_m2": -0.21, "asymmetry": 0.55, "Vzz_axis": "at 40° to its shortest bond (to Sr)", "isotope": "33S", "quadrupole_coupling_size_MHz": 0.359, "highest_NQR_line_MHz": 0.189}}}, "structure": {"cell": {"a": 7.578, "b": 8.75, "c": 7.574, "beta": 109.48}, "sites": [["Sr", "4g", 0.2516, 0.1286, 0.0039], ["Sr", "4g", 0.2567, 0.3786, 0.4987], ["Se", "2e", 0, 0.1258, 0.25], ["Se", "2e", 0, 0.6242, 0.25], ["Se", "2f", 0.5, 0.8742, 0.25], ["S", "2f", 0.5, 0.3761, 0.25]], "relaxed_in": "r²SCAN+rVV10", "starting_structure": "a calculated one from the Alexandria database"}, "ground_state": {"method": "r²SCAN+rVV10", "program": "dft", "energy_above_hull_meV_per_atom": 5, "magnetic_order": "none"}, "notes_on_the_results": {"notes": ["By Löwdin's projections, S's p orbital along the axis of Vzz holds 1.62 electrons, and the two across it 1.62 each on average. These counts move charge from anions to cations, so they compare only between sites with like neighbours, and to about 0.03 electron. In our tests an imbalance of under 0.2 electron followed the gradient poorly.", "Where the asymmetry is near 1, Vzz's sign and axis say little."]}, "run_times": {"this_property": ["r²SCAN+rVV10 single point with electric field gradients (16 atoms, 72 k-points): 10 s on 16 vCPUs (AMD EPYC).", "r²SCAN+rVV10 single point (16 atoms, 72 k-points): 18 s on 16 vCPUs (AMD EPYC).", "Together these used 7.5 vCPU-minutes."]}}